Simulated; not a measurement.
{"formula": "CoP", "space_group": "Pnma", "property": "the elastic constants, and the bulk, shear and Young's moduli", "method": {"name": "small strains, starting from the crystal as relaxed in vdW-DF2", "program": "VASP 6.6.1", "run_in": "vdW-DF2", "as_run": ["VASP strained the relaxed crystal, in vdW-DF2."], "in_general": "The cell is strained slightly along each independent direction, its atoms are relaxed, and the elastic constants are read from the stresses, in the ground state's own method and magnetic order. The moduli are Hill's means for a dense polycrystal at 0 K. They say how a perfect crystal gives at first, and nothing of when it yields or breaks. Our DFT code, VASP or ABINIT gives the forces and stresses, and our own scripts fit the constants to them. Outside our DFT code they also relax the atoms, and they correct VASP's stress for its cutoff."}, "notes": ["VASP strained the relaxed crystal, in vdW-DF2."], "values": {"bulk_modulus_in_GPa": 130, "shear_modulus_in_GPa": 77, "Young's_modulus_in_GPa": 193}, "structure": {"cell": {"a": 5.198, "b": 3.405, "c": 5.788}, "sites": [["Co", "4c", -0.0078, 0.25, 0.206], ["P", "4c", 0.2047, 0.25, 0.5844]], "relaxed_in": "vdW-DF2", "starting_structure": "a measured one from the Crystallography Open Database"}, "notes_on_the_results": {"notes": ["Elastic constants in GPa (atoms relaxed under strains of about 2%, x along a and y in the plane of a and b): C₁₁ = 253, C₁₂ = 79.0, C₁₃ = 80.6, C₂₂ = 240, C₂₃ = 75.6, C₃₃ = 208, C₄₄ = 75.0, C₅₅ = 83.0, C₆₆ = 73.4.", "A polycrystal, by Hill's mean: bulk modulus 130 GPa, shear modulus 77.1 GPa, Young's modulus 193 GPa, Poisson's ratio 0.25."]}, "run_times": {"this_calculation": ["The learned potential PET-OMat, finite-difference Hessian to precondition DFT's relaxation, 7 runs (8 atoms): 18 s each on 4 vCPUs (AMD EPYC), summing to 2.1 min.", "VASP, vdW-DF2 relaxation in a fixed cell for the elastic constants, 7 runs (8 atoms, 3,120 k-points, spin-polarised): from 39 min (2 steps) to 4.1 h (3 steps) on 16 vCPUs, summing to 15 h.", "Together these used 239 vCPU-hours."]}}